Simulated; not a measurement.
{"material": "Pm-3m TbMg(111) on P6₃/mmc Nb₂AlC(0001)", "family": "joints between two conductors", "design": {"substrate": "Nb2AlC", "film": "TbMg", "fit": 1}, "method": "One abrupt interface between two stoichiometric slabs in vacuum, at 0 K, with the film strained to the substrate. Indices are on the axes of each space group's standard setting. Each crystal was relaxed beforehand in r²SCAN+rVV10 in VASP. The learned potential PET-MAD ranked its faces and endings, and with D3 chose the arrangement, and but for magnetic metals and some other magnets set the film's thinning and inner displacements and each slab's far face, which DFT holds as they are. r²SCAN+rVV10 in our DFT code (PAW, 480 eV, dipole correction) relaxed up to 6 Å on each side of the interface, and the same atoms of each slab alone, for up to three pairs of endings. The values are those of the pair with the highest work of separation less the cost of its two cuts, which is the potential's less what the bare slabs gain in DFT.", "check_against_measurements": {"summary": "The works were compared with published values for 30 pairs. The 6 pairs of solid elements, whose values rest on estimated surface energies, were 0.27 J/m² off (root mean square), but the 24 of a metal on a carbide, nitride or boride, mostly measured as liquid drops and then raised by 28% (the median by which the solid metals' calculated surface energies exceed their liquids' measured surface tensions), were 1.3 J/m² too high on average, and their differences hardly beat predicting none (1.15 against 1.26 J/m²). The work functions of 41 faces, nearly all of elements, were 0.31 eV off, and 0.11 eV too low on average. Works between other compounds, and the distance, are unchecked. About a fifth of the library was added after this comparison: most of its magnets, ordered alloys and semimetals, every crystal of over 24 atoms, and those with Pr, Nd or a noble gas.", "properties": {"work of separation": {"bar": "missed, with an error in a change of 1.18 J/m², against a bar of 0.45 and 1.44 for predicting no change", "least_change_taken_as_resolved": "1.45 J/m²"}, "contact potential": {"bar": "missed, with an error in a change of 0.41 eV, against a bar of 0.30 and 0.82 for predicting no change", "least_change_taken_as_resolved": "0.45 eV"}}}, "known_limit": "Where our DFT code holds a lanthanide's 4f shell in the core, it uses pslibrary's PAW files with an added f projector. That projector was set by agreement with VASP, so a repeat in VASP isn't wholly independent.", "warnings": ["The 4f electrons of Tb are held in the core, as for a trivalent atom, by pslibrary's PAW files with an added f projector that was set by agreement with VASP.", "Nothing tests how far the two crystals would react in time, or whether this interface could be grown. Other faces, endings or oxygen contents can give very different values."], "substrate": {"formula": "Nb2AlC", "space_group": "P6_3/mmc", "lattice_lengths_A": [3.097, 3.097, 13.922], "face": "(0001)", "cells_in_the_ending": 1, "outer_planes_before_relaxing": "Al, Nb at 2.2 Å", "on_the_relaxed_bare_face": "each element's outermost atom lies at a depth of 0.0 Å for Al, 2.2 Å for Nb and 3.5 Å for C", "bare_work_function_eV": 4.22}, "film": {"formula": "TbMg", "space_group": "Pm-3m", "lattice_lengths_A": [3.788, 3.788, 3.788], "face": "(111)", "cells_in_the_ending": 1, "outer_planes_before_relaxing": "Tb, Mg at 1.1 Å, Tb at 2.2 Å", "on_the_relaxed_bare_face": "each element's outermost atom lies at a depth of 0.0 Å for Tb and 1.0 Å for Mg", "note": "The lattice lengths are the unstrained crystal's, and the bare levels the strained film's.", "bare_work_function_eV": 2.76}, "fit": "1 cell of TbMg(111) on 3 of Nb₂AlC(0001), with [1-10] along [1-100], in 24.9 Å² and 36 atoms; the film is strained by +0.1% and +0.1% in the plane and +0.1% along its normal", "values": {"work_of_separation_J_per_m2": 3.18, "shortest_distance_across_A": 2.91, "contact_potential_eV": -1.46}, "standard_errors": {"work_of_separation_J_per_m2": 0.19, "contact_potential_eV": 0.08, "shortest_distance_across_A": 0.02}, "definitions": {"work_of_separation_J_per_m2": "The energy to part the interface into two relaxed slabs, with the film still strained.", "shortest_distance_across_A": "The shortest distance between an atom of the substrate and one of the film.", "contact_potential_eV": "The film's work function less the substrate's, on the bare faces that join.", "standard_errors": "Rough allowances for tied endings, a field in a slab, charge in r²SCAN's bands or a semimetal's gap on the k-mesh. They aren't statistical, and leave out the method's own error."}, "search": ["the learned potential PET-MAD, with D3's dispersion, relaxed 32 placings of 4 pairs of endings, and has a work of separation of 3.06 J/m² for this one", "Nb₂AlC ends, before relaxing and in one cell of its face, in Al, Nb at 2.2 Å", "TbMg ends, before relaxing and in one cell of its face, in Tb, Mg at 1.1 Å, Tb at 2.2 Å", "the potential has no spin, and was given Y in place of Tb"], "other_endings": ["in the same DFT with Nb₂AlC ending in Nb, C at 1.3 Å, Nb at 2.5 Å, which ranks 0.23 J/m² behind: contact potential −2.07 eV and work of separation 2.95 J/m², with a bare work function of 4.83 eV for Nb₂AlC and Tb–Nb nearest across (its joined cell's furthest atom, of Tb, moved 0.68 Å)", "in the same DFT with Nb₂AlC ending in Nb, C at 1.3 Å, Nb at 2.5 Å and TbMg ending in Mg, Tb at 1.1 Å, Mg at 2.2 Å, which ranks 0.39 J/m² behind: contact potential −1.29 eV and work of separation 2.80 J/m², with a bare work function of 4.83 eV for Nb₂AlC, a bare work function of 3.54 eV for TbMg and Mg–Nb nearest across (its joined cell's furthest atom, of Mg, moved 1.26 Å; less sure, for a rearranged joined cell)", "another pair of endings ties with the first, in this ranking or in the potential's alone, so its values could have come first"], "bonding": "shortest distance across 2.91 Å (Mg–Al, the film's atom first); contacts within 1.17 times their covalent radii and 0.7 Å of both atoms' shortest: Mg–Al 12.0 per nm² at 2.91 Å, Tb–Al 36.1 per nm² at 3.09–3.55 Å, Tb–Nb 4.0 per nm² at 3.59 Å", "structure": {"cell_A": [[0.0, 5.363, 0.0], [-4.645, -2.682, 0.0], [0.0, 0.0, 38.4]], "symbols": "Nb C Nb Al Nb C Nb Al Nb C Nb Al Nb C Nb Al Nb C Nb Al Nb C Nb Al Mg Tb Mg Tb Mg Tb Mg Tb Mg Tb Mg Tb", "substrate_atoms": 24, "positions_from_the_learned_potential_A": [[-3.09, 1.79, 6.91], [-3.09, -0.0, 8.08], [-1.54, 0.89, 9.34], [-3.1, 1.79, 11.57], [-1.55, 0.88, 13.8], [-3.05, -0.02, 15.05], [-3.1, 1.79, 16.2], [-1.53, 1.78, 18.47], [-4.64, -0.9, 6.91], [-4.64, 2.68, 8.08], [-3.09, 3.57, 9.34], [-0.0, 1.79, 11.57], [-3.08, -1.78, 13.8], [-0.04, 5.34, 15.05], [-4.64, -0.89, 16.18], [-3.87, -2.21, 18.47], [-1.55, 4.47, 6.91], [-1.55, 2.68, 8.08], [-4.64, 0.89, 9.34], [-1.55, 4.47, 11.57], [-0.02, 3.59, 13.8], [-1.55, 2.73, 15.05], [-1.55, 4.47, 16.53], [-3.89, 0.44, 18.47], [-0.0, 1.8, 31.49], [-3.1, 1.8, 30.45], [-1.55, -0.88, 29.68], [-0.0, 1.8, 28.44], [-3.1, 1.8, 27.27], [-1.55, -0.88, 26.25], [-0.0, 1.8, 25.16], [-3.1, 1.8, 24.04], [-1.55, -0.89, 23.07], [-0.01, 1.79, 21.61], [-3.1, 1.79, 20.91], [-1.55, -0.89, 20.01]], "relaxed_positions_A": [[-3.09, 1.79, 6.91], [-3.09, -0.0, 8.08], [-1.54, 0.89, 9.34], [-3.1, 1.79, 11.57], [-1.55, 0.88, 13.81], [-3.07, -0.01, 15.05], [-3.1, 1.79, 16.21], [-1.54, 1.77, 18.52], [-4.64, -0.9, 6.91], [-4.64, 2.68, 8.08], [-3.09, 3.57, 9.34], [0.0, 1.79, 11.57], [-3.08, -1.78, 13.81], [-0.03, 5.35, 15.05], [-4.64, -0.89, 16.21], [-3.85, -2.2, 18.52], [-1.55, 4.47, 6.91], [-1.55, 2.68, 8.08], [-4.64, 0.89, 9.34], [-1.55, 4.47, 11.57], [-0.02, 3.59, 13.8], [-1.55, 2.71, 15.05], [-1.55, 4.47, 16.52], [-3.9, 0.46, 18.52], [-0.01, 1.79, 31.58], [-3.11, 1.78, 30.55], [-1.56, -0.9, 29.78], [-0.01, 1.79, 28.54], [-3.11, 1.79, 27.37], [-1.56, -0.9, 26.35], [-0.01, 1.79, 25.26], [-3.1, 1.8, 24.1], [-1.56, -0.89, 23.18], [-0.0, 1.8, 21.71], [-3.1, 1.79, 20.98], [-1.55, -0.88, 20.11]], "largest_force_eV_per_A": 0.019}, "run_times": ["structure search with the learned potential PET-MAD and D3 (36 atoms): 53 s on 16 vCPUs (AMD EPYC).", "r²SCAN+rVV10 relaxation of a slab in our DFT code, 7 runs (12 to 36 atoms): 29 to 155 s each on 16 vCPUs (AMD EPYC, Intel Xeon).", "r²SCAN+rVV10 single point of a slab in our DFT code, 7 runs (12 to 36 atoms): 18 to 168 s each on 16 vCPUs (AMD EPYC, Intel Xeon)."]}